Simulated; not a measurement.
{"formula": "OsSi", "space_group": "P2_13", "property": "band gap under pressure", "method": {"name": "r²SCAN, from cells of slightly less and more volume with the shape and atoms relaxed, at 0 K", "program": "dft", "known_error": "In our tests of r²SCAN on nine mostly stiff crystals without moments, the gap's dE/d ln V was on average 1.0 eV from the measured one and its dE/dP 7 meV per GPa, though a soft crystal's error per GPa can be many times that."}, "notes": ["The remaining notes are on the crystal's structure and ground state.", "In an intermetallic compound, boride, carbide or silicide of a transition metal, the gap in r²SCAN can be too wide as well as too narrow.", "With spin–orbit coupling a gap in r²SCAN is usually too narrow, so it needn't be nearer the real one than the gap without."], "caution": "Some of these results are doubtful; see the notes after them.", "values": {"gap_slope_with_pressure_meV_per_GPa": 0.2, "gap_slope_with_log_volume_eV": -0.05, "least_direct_gap_slope_with_log_volume_eV": -0.56, "hydrostatic_bulk_modulus_GPa": 224}, "structure": {"cell": {"a": 4.758}, "sites": [["Os", "4a", 0.1264, 0.1264, 0.1264], ["Si", "4a", 0.4145, 0.4145, 0.4145]], "relaxed_in": "r²SCAN", "starting_structure": "a measured one from the Crystallography Open Database"}, "ground_state": {"method": "r²SCAN", "program": "dft", "energy_above_hull_meV_per_atom": 0, "band_gap_eV": 0.61, "band_gap_with_spin_orbit_eV": 0.29, "magnetic_order": "none"}, "notes_on_the_results": {"notes": ["With 2% less and more volume (steps of 0.02 in ln V), and the shape and atoms relaxed, the pressure changes by +4.71 and −4.25 GPa, which is a bulk modulus of 224 GPa.", "The r²SCAN gap changes by −1 meV when squeezed and by −3 meV when stretched, so dE/d ln V is −0.05 eV and dE/dP is 0.2 meV per GPa. The two sides differ, so that slope is rough.", "The least direct gap changes by +9 meV when squeezed and by −13 meV when stretched, so its dE/d ln V is −0.56 eV and its dE/dP is 2.5 meV per GPa.", "A slope of under 1 eV in the volume is within the method's error, so even its sign is unsure.", "Spin–orbit coupling more than halves the gap in r²SCAN, so these values, which leave it out, may be far off."]}, "run_times": {"this_property": ["r²SCAN relaxation in a fixed cell, 3 runs (8 atoms, 432 k-points): from 11 s (1 step) to 23 s (4 steps) on 4 vCPUs (AMD EPYC), summing to 54 s.", "r²SCAN single point with band energies, 3 runs (8 atoms, 250 k-points): from 10 s to 11 s (both of those: bands at 37 k-points) on 4 vCPUs (AMD EPYC), summing to 31 s.", "Together these used 5.7 vCPU-minutes."]}}